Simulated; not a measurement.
{"series": "the reactions of one O vacancy (at O84, a vacancy of O) in a stack of amorphous HfO₂ on amorphous InGaZn₄O₇, by the reagent", "what_changes": "the reagent", "about": "These values are gathered from the members' own records, and the series may have further members that aren't given here. A pair of members is compared in the methods that have both. The methods disagree on it if two put it in opposite orders, each by more than any stated margin, and it's otherwise too close to tell if one is within that margin. Signs are counted likewise. A percentage is null where the mean size is within the margin. Agreement between methods doesn't show that they're right.", "quantities": [{"quantity": "the barrier from the start, in eV", "methods_and_checks": ["Plane-wave PAW DFT, with waves that fade out about a cutoff of 510 eV and end at 561, the one k-point (¼, ¼, ¼) and 0.01 eV of Gaussian smearing. A learned potential proposed each route, and r²SCAN and HSE06 each relaxed its ends and its elastic band, unless a member's note says otherwise. The other hybrids are single points on HSE06's path, and the other functionals on r²SCAN's. Each member has its own lowest route, so the partner atoms can differ, as well as what the series changes. A route has a start and an end. Each is this route's own local minimum, with the reactants or the products side by side, and their lowest form can lie well under it. Against 10 measured activation energies of H₂'s reaction with dangling bonds and of the H's loss, with zero-point terms, HSE06 was 0.35 eV off on average (16% of their size). That missed our marks, but beat predicting no change between like cases. The others' mean misses were: HISS 0.36 eV (17%), r²SCAN 0.39 eV (18%). At the Si and Ge of a channel, its barriers counted from H₂ in the gas were on average 0.33 eV too low (21%), and its energies to free an H atom 0.48 eV too high (18%). Some of the measured barriers count from H₂ dissolved in the oxide, which could move that first error by 0.1 eV (6%) either way. Those are all in Si, SiGe, SiC or SiO₂, and no other material's, passivant's or step's energy was checked."], "members": [{"member": "H that leaves", "note": "The step is H in the O vacancy → the vacancy + H on a nearby anion, in a cell of charge +1. In r²SCAN another route's start, with the reactants placed otherwise, lies 0.28 eV under this one's, so the barrier from there is that much higher. The two paths differ in whether Zn24–O78 changes, so some of the functionals' spread may come from that.", "HSE06": 1.23, "HISS": 1.46, "r²SCAN": 1.18}, {"member": "a proton that strips its H", "note": "The step is H in the O vacancy + H on a nearby anion → the vacancy + H₂, in a cell of charge +2. The two paths differ in whether Zn59–O83 changes, so some of the functionals' spread may come from that.", "HSE06": 0.7, "HISS": 0.77, "r²SCAN": 0.64}], "agreement": {"margin": 0.05, "all methods": {"on_each_member's_sign": {"agree": 2, "disagree": 0}, "on_each_pair's_order": {"agree": 1, "disagree": 0}}, "HISS against HSE06": {"on_each_member's_sign": {"agree": 2, "disagree": 0}, "on_each_pair's_order": {"agree": 1, "disagree": 0}, "mean_difference": 0.15, "mean_absolute_difference_as_percent_of_the_mean_size": 15.5, "mean_absolute_difference_in_changes_between_members_as_percent_of_their_mean_size": 30.2}, "r²SCAN against HSE06": {"on_each_member's_sign": {"agree": 2, "disagree": 0}, "on_each_pair's_order": {"agree": 1, "disagree": 0}, "mean_difference": -0.055, "mean_absolute_difference_as_percent_of_the_mean_size": 5.7, "mean_absolute_difference_in_changes_between_members_as_percent_of_their_mean_size": 1.9}}}, {"quantity": "the reverse barrier, in eV", "methods_and_checks": [{"for": ["H that leaves", "a proton that strips its H"], "about": "Plane-wave PAW DFT, with waves that fade out about a cutoff of 510 eV and end at 561, the one k-point (¼, ¼, ¼) and 0.01 eV of Gaussian smearing. A learned potential proposed each route, and r²SCAN and HSE06 each relaxed its ends and its elastic band, unless a member's note says otherwise. The other hybrids are single points on HSE06's path, and the other functionals on r²SCAN's. Each member has its own lowest route, so the partner atoms can differ, as well as what the series changes. A route has a start and an end. Each is this route's own local minimum, with the reactants or the products side by side, and their lowest form can lie well under it. Against 10 measured activation energies of H₂'s reaction with dangling bonds and of the H's loss, with zero-point terms, HSE06 was 0.35 eV off on average (16% of their size). That missed our marks, but beat predicting no change between like cases. The others' mean misses were: HISS 0.36 eV (17%), r²SCAN 0.39 eV (18%). At the Si and Ge of a channel, its barriers counted from H₂ in the gas were on average 0.33 eV too low (21%), and its energies to free an H atom 0.48 eV too high (18%). Some of the measured barriers count from H₂ dissolved in the oxide, which could move that first error by 0.1 eV (6%) either way. Those are all in Si, SiGe, SiC or SiO₂, and no other material's, passivant's or step's energy was checked."}, {"for": ["H₂"], "about": "Plane-wave PAW DFT, with waves that fade out about a cutoff of 510 eV and end at 561, the one k-point (¼, ¼, ¼) and 0.01 eV of Gaussian smearing. A learned potential proposed each route, and r²SCAN and HSE06 each relaxed its ends and its elastic band, unless a member's note says otherwise. The other hybrids are single points on HSE06's path, and the other functionals on r²SCAN's. Each member has its own lowest route, so the partner atoms can differ, as well as what the series changes. A route has a start and an end. Each is this route's own local minimum, with the reactants or the products side by side, and their lowest form can lie well under it. A site alone was relaxed once from the clean stack's structure, with no search for lower forms. Against 10 measured activation energies of H₂'s reaction with dangling bonds and of the H's loss, with zero-point terms, HSE06 was 0.35 eV off on average (16% of their size). That missed our marks, but beat predicting no change between like cases. The others' mean misses were: HISS 0.36 eV (17%), r²SCAN 0.39 eV (18%). At the Si and Ge of a channel, its barriers counted from H₂ in the gas were on average 0.33 eV too low (21%), and its energies to free an H atom 0.48 eV too high (18%). Some of the measured barriers count from H₂ dissolved in the oxide, which could move that first error by 0.1 eV (6%) either way. Those are all in Si, SiGe, SiC or SiO₂, and no other material's, passivant's or step's energy was checked."}], "members": [{"member": "H that leaves", "note": "The step is H in the O vacancy → the vacancy + H on a nearby anion, in a cell of charge +1. In r²SCAN another route's start, with the reactants placed otherwise, lies 0.28 eV under this one's, so the barrier from there is that much higher. The two paths differ in whether Zn24–O78 changes, so some of the functionals' spread may come from that.", "HSE06": 1.06, "HISS": 1.14, "r²SCAN": 0.93}, {"member": "H₂", "note": "The step is the O vacancy + H₂ → 2 H on its cations. In HSE06 and r²SCAN an atom over 5 Å away moves by over 0.4 Å between the ends, so the energies may include a change in the stack itself. The two paths differ in whether In21–O137, Zn49–O100 and Zn59–O122 change, so some of the functionals' spread may come from that.", "HSE06": 1.38, "HISS": 1.75, "r²SCAN": 1.16, "r²SCAN+rVV10": 1.12, "RPBE": 0.83}, {"member": "a proton that strips its H", "note": "The step is H in the O vacancy + H on a nearby anion → the vacancy + H₂, in a cell of charge +2. The two paths differ in whether Zn59–O83 changes, so some of the functionals' spread may come from that.", "HSE06": 0.23, "HISS": 0.26, "r²SCAN": 0.22}], "agreement": {"margin": 0.05, "all methods": {"on_each_member's_sign": {"agree": 3, "disagree": 0}, "on_each_pair's_order": {"agree": 3, "disagree": 0}}, "HISS against HSE06": {"on_each_member's_sign": {"agree": 3, "disagree": 0}, "on_each_pair's_order": {"agree": 3, "disagree": 0}, "mean_difference": 0.16, "mean_absolute_difference_as_percent_of_the_mean_size": 18.0, "mean_absolute_difference_in_changes_between_members_as_percent_of_their_mean_size": 29.6}, "r²SCAN against HSE06": {"on_each_member's_sign": {"agree": 3, "disagree": 0}, "on_each_pair's_order": {"agree": 3, "disagree": 0}, "mean_difference": -0.12, "mean_absolute_difference_as_percent_of_the_mean_size": 13.5, "mean_absolute_difference_in_changes_between_members_as_percent_of_their_mean_size": 18.3}}}, {"quantity": "the reaction energy, in eV", "methods_and_checks": ["Plane-wave PAW DFT, with waves that fade out about a cutoff of 510 eV and end at 561, the one k-point (¼, ¼, ¼) and 0.01 eV of Gaussian smearing. A learned potential proposed each route, and r²SCAN and HSE06 each relaxed its ends and its elastic band, unless a member's note says otherwise. The other hybrids are single points on HSE06's path, and the other functionals on r²SCAN's. Each member has its own lowest route, so the partner atoms can differ, as well as what the series changes. A route has a start and an end. Each is this route's own local minimum, with the reactants or the products side by side, and their lowest form can lie well under it. Against 10 measured activation energies of H₂'s reaction with dangling bonds and of the H's loss, with zero-point terms, HSE06 was 0.35 eV off on average (16% of their size). That missed our marks, but beat predicting no change between like cases. The others' mean misses were: HISS 0.36 eV (17%), r²SCAN 0.39 eV (18%). At the Si and Ge of a channel, its barriers counted from H₂ in the gas were on average 0.33 eV too low (21%), and its energies to free an H atom 0.48 eV too high (18%). Some of the measured barriers count from H₂ dissolved in the oxide, which could move that first error by 0.1 eV (6%) either way. Those are all in Si, SiGe, SiC or SiO₂, and no other material's, passivant's or step's energy was checked."], "members": [{"member": "H that leaves", "note": "The step is H in the O vacancy → the vacancy + H on a nearby anion, in a cell of charge +1. In r²SCAN another route's start, with the reactants placed otherwise, lies 0.28 eV under this one's, so the barrier from there is that much higher. The two paths differ in whether Zn24–O78 changes, so some of the functionals' spread may come from that.", "HSE06": 0.17, "HISS": 0.32, "r²SCAN": 0.25}, {"member": "a proton that strips its H", "note": "The step is H in the O vacancy + H on a nearby anion → the vacancy + H₂, in a cell of charge +2. The two paths differ in whether Zn59–O83 changes, so some of the functionals' spread may come from that.", "HSE06": 0.47, "HISS": 0.51, "r²SCAN": 0.42}], "agreement": {"margin": 0.05, "all methods": {"on_each_member's_sign": {"agree": 2, "disagree": 0}, "on_each_pair's_order": {"agree": 1, "disagree": 0}}, "HISS against HSE06": {"on_each_member's_sign": {"agree": 2, "disagree": 0}, "on_each_pair's_order": {"agree": 1, "disagree": 0}, "mean_difference": 0.095, "mean_absolute_difference_as_percent_of_the_mean_size": 29.7, "mean_absolute_difference_in_changes_between_members_as_percent_of_their_mean_size": 36.7}, "r²SCAN against HSE06": {"on_each_member's_sign": {"agree": 2, "disagree": 0}, "on_each_pair's_order": {"agree": 1, "disagree": 0}, "mean_difference": 0.015, "mean_absolute_difference_as_percent_of_the_mean_size": 20.3, "mean_absolute_difference_in_changes_between_members_as_percent_of_their_mean_size": 43.3}}}]}